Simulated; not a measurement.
{"reaction": "Rh(acac)(chd) + NH3 → Rh(NH2)(chd) + Hacac", "what": "Exchange of acac in (acetylacetonato)(1,3-cyclohexadiene)rhodium with NH3, in the gas", "ligands": {"acac": "acetylacetonato", "chd": "1,3-cyclohexadiene", "NH2": "amido"}, "about": "Each species is calculated as one uncharged molecule in vacuum, in its lowest form found, whatever its form in a real solid, liquid or vapour. Molecules are chosen to fill series, and some have never been made.", "series": ["Exchange of acac in M(acac)(chd) with NH3, in the gas", "Exchange of X in Rh(chd)X with NH3, in the gas"], "method": {"program": "The DFT code, in Gaussian basis sets, with all electrons and scalar relativity (X2C).", "structures": "Shapes, conformers and spins were searched with the learned potential OrbMol-v2. The lowest few of each spin were then relaxed in PBE0-D3(BJ), which also gave the harmonic vibrations. That used x2c-TZVPPall on C and H, and the energies' basis on other atoms.", "energies": "Single points on those structures, each with a search for lower electronic states, in x2c-TZVPPall (quadruple zeta from K on) with added diffuse functions, and with no counterpoise correction. Open shells are unrestricted, and so is a singlet where that lowers it. Each species has the spin that is lowest in ωB97M-V, which is the main method. ωB97M(2) is a double hybrid. Its second-order term can fail badly for a partly filled d shell, above all in the first row.", "CCSD(T)": "On restricted Hartree–Fock orbitals, in x2c-TZVPPall, plus MP2's change on going to x2c-QZVPPall with added diffuse functions. Hf to Hg instead have cc-pwCVTZ-PP and cc-pwCVQZ-PP, with core potentials. The valence is correlated, with any shells just under it, and the rest is frozen. It isn't extrapolated to a complete basis.", "thermal_terms": "An ideal gas at 1 bar, of rigid rotors with PBE0-D3(BJ)'s unscaled harmonic vibrations. The entropy of modes under about 100 cm⁻¹ is damped by Grimme's formula. Only one conformer counts, so entropies and free energies of floppy molecules are rough. All the methods share these terms, and the spin–orbit shift.", "charges_and_bond_orders": "Intrinsic charges and spin populations come from the DFT code's own form of intrinsic atomic orbitals, and bond orders are Wiberg–Mayer indices in similar orbitals.", "spin_orbit_coupling": "Its shift is that of self-consistent two-component PBE0, in a triple-zeta basis with spin–orbit core potentials on heavy atoms. A light degenerate radical has its first-order lowering instead, and a free F, Cl or Br atom has its hydride's shift plus that lowering (an atom's from the DFT code's built-in PBE atom)."}, "check_against_measurements": "This reaction counts as unchecked, as the check had too few cases like it. On 30 measured exchange enthalpies (nearly all the mean, per ligand, of replacing all of a centre's halides, methyls or hydrides with HF or water), ωB97M-V is off by a mean of 5 kJ/mol (11%), and passes the marks that were set beforehand.", "check_of_the_search": "Of 139 random reactions that were searched again, with 2.5 times the effort and other random starts, 0 of 263 species and 2 of 32 saddles came out over 4 kJ/mol lower. The largest fall in a barrier was 41 kJ/mol (13%). The reaction enthalpies moved by a mean of 0.1 kJ/mol (0.04%). That leaves out 1 whose repeat hadn't ended.", "products_less_reactants": {"enthalpy_at_298_K_kJ_per_mol": {"ωB97M-V": 140.8, "PBE0-D3(BJ)": 126.1, "r²SCAN-D4": 132.3, "ωB97M(2)": 142.8, "CCSD(T)": 137.1}, "agreement": "The 5 values agree on its sign. They span 17 kJ/mol, or 12% of ωB97M-V's.", "its_parts_kJ_per_mol": {"ωB97M-V electronic energy": 143.8, "spin–orbit shift": 0.0, "PBE0-D3(BJ) zero-point energy": 0.8, "heating to 298 K": -3.7}, "PBE0-D3(BJ)_entropy_at_298_K_J_per_mol_K": 53, "ωB97M-V_Gibbs_energy_at_1_bar_kJ_per_mol": {"298 K": 125, "500 K": 113, "700 K": 101}, "D3(BJ)_dispersion's_part_of_PBE0's_value_kJ_per_mol": 8.0}, "barrier": {"path": "One step, in the reactant's spin, in which one molecule of the co-reactant binds to the centre, and passes a hydrogen to the leaving ligand's donor atom. No other mechanism was searched, and one may be faster. Any complex of the two reactants isn't calculated here. Where a Lewis acid meets a base such as NH3 or H2O, the barrier from their complex can be higher by 100 kJ/mol or more.", "no_result": "In 32 tries the learned potential OrbMol-v2 found no saddle point that joins these reactants and products. That doesn't show that there is none."}, "species": [{"species": "Rh(acac)(chd)", "name": "(acetylacetonato)(1,3-cyclohexadiene)rhodium", "formula": "C11H15O2Rh", "spin": "singlet", "spins_tried": ["singlet", "triplet"], "starts_relaxed": {"by the learned potential": 54, "by DFT, until clearly higher": 4}, "in_PBE0-D3(BJ)": {"bonds_to_the_centre": [{"ligand": "acac", "count": 1, "binds": "by 2 of its 2 possible donor atoms", "distances_Å": {"Rh–O": [2.037, 2.038]}, "sum_of_those_bonds'_orders": 0.69, "ligand's_intrinsic_charge_e": -0.53}, {"ligand": "chd", "count": 1, "binds": "by 4 of its 4 possible donor atoms", "distances_Å": {"Rh–C": [2.062, 2.062, 2.112, 2.113]}, "sum_of_those_bonds'_orders": 1.99, "ligand's_intrinsic_charge_e": -0.12}], "angles_degrees": {"O–Rh–O": [90], "O–Rh–chd": [135]}, "centre's_charge_e": {"intrinsic": 0.65, "Bader": 0.69}, "dipole_moment_D": 0.38, "highest_filled_level_eV": -5.9, "orbital_gap_eV": 4.97, "zero_point_energy_kJ_per_mol": 626.4, "entropy_at_298_K_J_per_mol_K": 499, "strongest_harmonic_infrared_bands_[cm⁻¹,km/mol]": [[1449, 142], [1471, 83], [1576, 370], [1641, 542], [3034, 86]], "atoms_Å": "Rh 0.000 0.000 0.000; C 3.188 -2.672 -1.163; C 1.825 -2.228 -0.715; O 1.682 -0.975 -0.607; C 0.845 -3.192 -0.469; C -0.476 -2.928 -0.097; C -1.428 -4.075 0.075; O -0.978 -1.785 0.109; H 3.272 -3.755 -1.232; H 3.935 -2.294 -0.463; H 3.406 -2.229 -2.136; H 1.121 -4.227 -0.610; H -2.266 -3.952 -0.614; H -1.839 -4.051 1.087; H -0.956 -5.040 -0.100; C -1.759 1.983 -1.227; C -0.337 2.416 -1.607; C 0.673 1.906 -0.613; C 0.413 1.869 0.768; C -0.920 1.463 1.125; C -1.762 1.165 0.039; H -2.415 2.852 -1.097; H -2.201 1.387 -2.028; H -0.076 2.036 -2.596; H -0.263 3.508 -1.671; H 1.714 1.970 -0.914; H 1.187 1.958 1.519; H -1.178 1.238 2.152; H -2.681 0.632 0.261"}}, {"species": "NH3", "name": "ammonia", "formula": "H3N", "smiles": "N", "spin": "singlet"}, {"species": "Rh(NH2)(chd)", "name": "amido(1,3-cyclohexadiene)rhodium", "formula": "C6H10NRh", "spin": "singlet", "spins_tried": ["singlet", "triplet"], "starts_relaxed": {"by the learned potential": 54, "by DFT, until clearly higher": 2}, "in_PBE0-D3(BJ)": {"bonds_to_the_centre": [{"ligand": "NH2", "count": 1, "distances_Å": {"Rh–N": 1.904}, "bond_order": 0.82, "relaxed_force_constant_N_per_m": 325, "ligand's_intrinsic_charge_e": -0.39}, {"ligand": "chd", "count": 1, "binds": "by 4 of its 4 possible donor atoms", "distances_Å": {"Rh–C": [2.062, 2.075, 2.093, 2.106]}, "sum_of_those_bonds'_orders": 2.09, "ligand's_intrinsic_charge_e": -0.15}], "angles_degrees": {"N–Rh–chd": [159]}, "centre's_charge_e": {"intrinsic": 0.54, "Bader": 0.53}, "dipole_moment_D": 0.9, "highest_filled_level_eV": -5.89, "orbital_gap_eV": 4.78, "zero_point_energy_kJ_per_mol": 394.9, "entropy_at_298_K_J_per_mol_K": 377, "strongest_harmonic_infrared_bands_[cm⁻¹,km/mol]": [[404, 53], [578, 22], [610, 72], [673, 36], [3032, 71]], "atoms_Å": "Rh 0.000 0.000 0.000; N -1.752 -0.716 0.210; H -2.108 -0.878 1.144; H -2.470 -0.947 -0.461; C 0.528 1.003 -2.657; C 1.202 -0.374 -2.592; C 1.549 -0.736 -1.169; C 2.073 0.242 -0.279; C 1.427 1.496 -0.327; C 0.362 1.582 -1.273; H 1.111 1.701 -3.269; H -0.453 0.925 -3.129; H 0.539 -1.141 -2.996; H 2.112 -0.399 -3.204; H 1.862 -1.763 -1.006; H 2.764 -0.001 0.518; H 1.613 2.254 0.423; H -0.292 2.445 -1.195"}}, {"species": "Hacac", "name": "acetylacetone (enol)", "formula": "C5H8O2", "smiles": "CC(=O)/C=C(/C)O", "spin": "singlet"}], "run_times": ["search over shapes, conformers and spins, with the learned potential OrbMol-v2, 4 runs (4 to 29 atoms): 11 to 350 s each on 4 vCPUs (AMD EPYC).", "PBE0-D3(BJ) relaxations and vibrations, in the DFT code (29 atoms): 763 s on 16 vCPUs (AMD EPYC).", "single points in four functionals, with PBE0's charges and bond orders, in the DFT code (29 atoms): 476 s on 16 vCPUs (AMD EPYC).", "PBE0-D3(BJ) relaxations and vibrations, in the DFT code, 2 runs (4 to 15 atoms): 7 to 47 s each on 4 vCPUs (AMD EPYC).", "single points in four functionals, with PBE0's charges and bond orders, in the DFT code, 2 runs (4 to 15 atoms): 15 to 66 s each on 4 vCPUs (AMD EPYC).", "PBE0-D3(BJ) relaxations and vibrations, in the DFT code (18 atoms): 288 s on 8 vCPUs (AMD EPYC).", "single points in four functionals, with PBE0's charges and bond orders, in the DFT code (18 atoms): 317 s on 8 vCPUs (AMD EPYC).", "PBE0 single points without and with spin–orbit coupling, in the DFT code, 2 runs (18 to 29 atoms): 16 to 51 s each on 8 vCPUs (AMD EPYC).", "CCSD(T) in a triple-zeta basis, and MP2 in a quadruple-zeta one, in the DFT code (29 atoms): 97 s on one H200.", "PBE0 single points without and with spin–orbit coupling, in the DFT code, 2 runs (4 to 15 atoms): 3 to 7 s each on 4 vCPUs (AMD EPYC).", "CCSD(T) in a triple-zeta basis, and MP2 in a quadruple-zeta one, in the DFT code (4 atoms): 3 s on 4 vCPUs (AMD EPYC).", "CCSD(T) in a triple-zeta basis, and MP2 in a quadruple-zeta one, in the DFT code, 2 runs (15 to 18 atoms): 54 to 437 s each on 16 vCPUs (AMD EPYC).", "search for the saddle point, with the learned potential OrbMol-v2 (33 atoms): 1,427 s on 4 vCPUs (AMD EPYC)."]}